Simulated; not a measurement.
{"formula": "Eu6ReO12", "space_group": "R-3", "property": "electric field gradients and quadrupole couplings", "method": {"name": "r²SCAN", "program": "dft", "known_error": "In our tests on 74 crystals, none a known magnet or with a U, 83 quadrupole couplings lay typically 10% from the measured ones, but small ones can be far off, and in four salts with nearly degenerate d orbitals Fe's Mössbauer splittings were mostly 1.6 to 3 times too large."}, "notes": ["The gradients are for atoms at rest. Vzz is the tensor's principal value of largest size. A coupling is the size of eQVzz/h, for the isotope's tabulated quadrupole moment Q (Stone, IAEA, INDC(NDS)-0833, 2021). A site's number counts its element's sites in the structure's order. The gradients are calculated with harder PAW data than usual, which can change the gradients at elements other than Re by about a tenth.", "Spin–orbit coupling is left out, which can move the gradients at and beside Eu and Re. In our tests it moved some heavy elements' by next to nothing, and Bi's in Bi₂Se₃ by over half.", "The gradients are those of the magnetic state, whose order, uneven filling of the orbitals or slight distortion can give a site a gradient or an asymmetry that the structure's symmetry forbids. Where it makes a site's atoms differ, the largest is given. An NQR line leaves out the hyperfine field of that order, which would split it.", "The remaining notes are on the crystal's structure and ground state.", "r²SCAN can make the volume of a compound of divalent Eu 5% too small. It also binds trivalent Eu too weakly, by about 0.6 eV for each Eu atom beyond its usual error, in our test against measurement.", "r²SCAN can choose the wrong magnetic order in a metal."], "caution": "Some of these results are doubtful; see the notes after them.", "values": {"sites": {"Eu": {"Vzz_1e21_V_per_m2": null}, "Re": {"Vzz_1e21_V_per_m2": 10.7, "asymmetry": 0.0, "Vzz_axis": "along c", "isotope": "187Re", "quadrupole_coupling_size_MHz": 504, "highest_NQR_line_MHz": 151}, "O1": {"Vzz_1e21_V_per_m2": 0.78, "asymmetry": 0.56, "isotope": "17O", "quadrupole_coupling_size_MHz": 0.484, "highest_NQR_line_MHz": 0.138}, "O2": {"Vzz_1e21_V_per_m2": 1.7, "asymmetry": 0.42, "isotope": "17O", "quadrupole_coupling_size_MHz": 1.05, "highest_NQR_line_MHz": 0.305}}}, "structure": {"cell": {"a": 9.966, "c": 9.631}, "sites": [["Eu", "18f", 0.0434, 0.2538, 0.6461], ["Re", "3a", 0, 0, 0], ["O", "18f", 0.0329, 0.226, 0.4016], ["O", "18f", 0.0403, 0.1746, 0.8915]], "relaxed_in": "r²SCAN", "starting_structure": "a guess, made by putting other elements into another crystal's structure, and relaxing or resizing it with learned potentials"}, "ground_state": {"method": "r²SCAN", "program": "dft", "energy_above_hull_meV_per_atom": 0, "magnetic_order": "ferromagnetic"}, "notes_on_the_results": {"notes": ["In 10²¹ V/m², Vzz comes out as −16.0 (asymmetry 0.55) at Eu. That isn't given as a value, since the f shell isn't half full, and this calculation can't be relied on for which of its orbitals are filled.", "By Löwdin's projections, Re's d orbitals hold 4.48 electrons, and dxy + dx²−y² − (dxz + dyz)/2 − dz² is 0.00, with z along the axis of Vzz. These counts move charge from anions to cations, so they compare only between sites with like neighbours, and to about 0.03 electron. A positive imbalance makes Vzz more positive, but uneven p orbitals, which aren't counted, often outweigh it.", "At O1 and O2, a coarser mesh of k-points may change the gradient by up to a quarter, or by 0.04 × 10²¹ V/m² where it is small.", "The remaining notes are on the crystal's structure and ground state.", "Its Eu has a moment of about 6 μB, which marks it as trivalent, or nearly so. The real trivalent ion has no moment in its ground state, since its orbital moment, which is left out here, cancels its spin. r²SCAN also puts its one empty majority-spin 4f level at or just above the Fermi level, which closes any real gap or makes it far too narrow.", "r²SCAN puts europium's filled 4f states too high, which often closes a gap, and then makes its magnetic order unreliable. In that functional the crystal's electrons nearly fill whole bands, so the real one may well be a semiconductor."]}, "run_times": {"this_property": ["r²SCAN single point with electric field gradients, 2 runs (19 atoms, spin-polarised, 800 eV cutoff): 6.4 min (320 k-points) and 13 min (800 k-points) on 16 vCPUs (Intel Xeon).", "r²SCAN single point (19 atoms, 8×8×8 k-mesh, spin-polarised): 3.9 min on 16 vCPUs (Intel Xeon).", "Together these used 6.3 vCPU-hours."]}}